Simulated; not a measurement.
{"formula": "CsMoF7", "space_group": "Pa-3", "property": "relaxed structure and formation energy", "method": {"name": "r²SCAN", "program": "dft", "known_error": "On oxides and halides in our tests, it missed measured formation enthalpies by 0.07 eV per atom and volumes by 1% on average. Its competing phases and elements may have used any of our builds. Put on one zero, their energies agreed within 0.13 meV per atom in nine of ten, but about one magnetic run in fifty ended in another state."}, "notes": ["A learned potential took the relaxation's first steps, and DFT finished it. No distortion of lower symmetry was looked for, except any that an order of spins or orbitals brings, so the crystal may be unstable against one.", "The hull is built from a list of measured and predicted phases of these elements, in the same method. Most of those were relaxed by a learned potential and then loosely by DFT, which in a few left the potential's cell as it was.", "In our tests the cohesive energies of 22 transition metals missed by 0.4 eV per atom on average, and a compound carries its elements' errors in proportion.", "A label such as Cs1 counts that element's sites, in the structure's order.", "The formation energy is relative to bcc Cs, bcc Mo and F₂ molecules.", "Our list of phases has no other structure of this formula, so none was compared.", "The gap of a halide in r²SCAN is typically 25 to 35% too narrow, by our tests."], "values": {"formation_energy_eV_per_atom": -2.857, "energy_above_hull_meV_per_atom": 0, "cohesive_energy_eV_per_atom": 4.24, "band_gap_eV": 3.93, "gap_is_direct": false, "least_direct_gap_eV": 3.95, "density_g_per_cm3": 4.03, "volume_Å3_per_atom": 16.58, "magnetic_order": "none", "dimensions_of_bonding": 3, "is_polar": false, "nearest_neighbours_Å": {"Mo–F": 1.87, "Cs–F": 3.07}, "neighbours": {"Cs1": "12 F (6 at 3.15 and 6 at 3.16 Å) [distorted CsF₁₂ cuboctahedron]", "Cs2": "14 F (6 at 3.07, 2 at 3.22 and 6 at 3.45 Å)", "Mo": "7 F (4 at 1.87 and 3 at 1.91 Å)", "F1": "1 Mo at 1.87 Å and 1 Cs at 3.22 Å", "F2": "1 Mo at 1.91 Å and 2 Cs at 3.07 and 3.15 Å", "F3": "1 Mo at 1.87 Å and 2 Cs at 3.16 and 3.45 Å"}, "lowest_mixture_of_other_formulas": [{"formula": "MoF6", "space_group": "Pnma", "share_of_atoms": 0.583, "formation_energy_eV_per_atom": -2.687, "structure_is_from": "the Materials Project"}, {"formula": "Cs3MoF8", "space_group": "P6_3mc", "share_of_atoms": 0.333, "formation_energy_eV_per_atom": -2.961, "structure_is_by_analogy": true}, {"formula": "CsF2", "space_group": "I4/mmm", "share_of_atoms": 0.083, "formation_energy_eV_per_atom": -2.049, "structure_is_from": "Alexandria"}], "energy_above_that_mixture_meV_per_atom": -131}, "structure": {"cell": {"a": 10.608}, "sites": [["Cs", "4a", 0, 0, 0], ["Cs", "4b", 0.5, 0.5, 0.5], ["Mo", "8c", 0.2227, 0.2227, 0.2227], ["F", "8c", 0.3246, 0.3246, 0.3246], ["F", "24d", 0.068, 0.1363, 0.2544], ["F", "24d", 0.1157, 0.1445, 0.7672]], "relaxed_in": "r²SCAN", "before_relaxation": {"source": "a calculated one from the Materials Project", "space_group": "Pa-3", "cell": {"a": 10.559}, "sites": [["Cs", "4a", 0, 0, 0], ["Cs", "4b", 0.5, 0.5, 0.5], ["Mo", "8c", 0.2238, 0.2238, 0.2238], ["F", "8c", 0.3265, 0.3265, 0.3265], ["F", "24d", 0.0686, 0.1357, 0.2561], ["F", "24d", 0.1157, 0.1431, 0.7698]]}}, "notes_on_the_results": {"notes": ["The relaxed crystal is itself among the listed phases, one from the Materials Project, and the Materials Project or the COD lists a sample in its space group.", "No moments survive from a start with parallel spins.", "The band gap is indirect, from M to Γ. The least direct gap lies at Γ."]}, "run_times": {"relaxation_and_ground_state": ["The learned potential PET-MAD, first guess at the structure, which DFT may not use (72 atoms): 12 s on 4 vCPUs (Intel Xeon).", "r²SCAN single point, 2 runs (72 atoms): 22 s (3×3×3 k-mesh, spin-polarised) and 32 s (32 k-points) on 16 vCPUs (Intel Xeon).", "r²SCAN relaxation (72 atoms, 3×3×3 k-mesh, 6 steps): 15 s on 16 vCPUs (AMD EPYC).", "r²SCAN single point with band energies, 2 runs (72 atoms, 3×3×3 k-mesh): 15 s (bands at 18 k-points) and 25 s (bands at 13 k-points) on 16 vCPUs.", "Together these used 30 vCPU-minutes."]}}